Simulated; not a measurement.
{"formula": "Zn4Te3Se", "space_group": "P-43m", "property": "barrier to an ion's migration", "of": {"ion": "Zn", "charge": 2, "mechanism": "interstitial", "path": "the easiest"}, "method": {"name": "HSE06 in a supercell, on paths from nudged elastic bands in the learned potential PET-MAD", "program": "The DFT code, with UPET 0.3.1 and ASE 3.30 for the paths", "known_error": "In our tests on 21 barriers of charged defects in insulators, nearly all of them vacancies, HSE06 missed the measured one by 0.16 eV on average and was too low in 17, where r²SCAN missed by 0.13 eV."}, "notes": ["The barrier is the least energy, above the lowest form of one isolated interstitial, at which the hops that were found join into an endless path. The energy to make the interstitial, its binding to other defects, and zero-point motion are left out.", "The potential's own values and the hops' lengths come from structures that the learned potential PET-MAD relaxed and DFT didn't. The potential was trained on r²SCAN, and has no notion of charge.", "HSE06 samples the supercell's whole zone with one special k-point.", "Fixed settings of the search for hops, unless a run says otherwise: BFGS relaxes the defect's forms to 0.015 eV/Å or for 150 steps, whichever comes first. A band starts with 5 to 9 images between its ends, and has springs of 1 eV/Å² and the improved tangent. FIRE moves it to 0.3 eV/Å or for 25 steps, and then, with its top image climbing and looser limits for the others, to 0.04 eV/Å or for 80 steps. A band that passes a resting place is split there. A top image that hasn't settled is then moved on its own, by BFGS. A hop is given up if its ends relax to other places, if over 0.12 eV/Å is left on its top image, or if an atom jumps over 2.2 Å between images. In a larger cell BFGS relaxes each form and saddle to 0.01 eV/Å or for 110 steps, with a saddle kept from moving along its band. Any band still running 120 minutes into the search is stopped, and so is any relaxation at 180 minutes.", "Fixed settings of DFT's correction of a hop: it takes up to 10 quasi-Newton steps, which start from the potential's force constants and move no atom over 0.2 Å. They end once the next is predicted to change the energy by under 0.02 eV, or 0.06 after the last that is allowed, and that change is added. A saddle whose first forces reach 0.15 eV/Å (rms) is also tested by a step off it, if any step is left. HSE06 takes its own such steps after the semilocal functional's, from that one's geometry and force constants wherever it has settled the cell.", "The values leave out spin–orbit coupling.", "The remaining notes are on the crystal's structure and ground state.", "The gap in r²SCAN+rVV10 is typically 20 to 30% too narrow, by our tests.", "With spin–orbit coupling a gap in r²SCAN+rVV10 is usually too narrow, so it needn't be nearer the real one than the gap without."], "caution": "Some of these results are doubtful; see the notes after them.", "values": {"barrier_eV": 0.54, "path_crosses_the_crystal": "in all three directions", "hops_calculated_in_DFT": [{"between": "form B and form C", "length_Å": 2.56, "direction": "along ⟨111⟩", "saddle_above_the_lowest_form_eV": 0.54}, {"between": "form A and form C", "atoms_move_by_Å": [2.68, 2.54], "saddle_above_the_lowest_form_eV": 0.61}], "energy_above_the_lowest_form_eV": {"form B": 0.0, "form A": 0.06, "form C": 0.54}, "by_the_learned_potential_alone": {"barrier_without_size_correction_eV": 0.52, "energies_along_the_limiting_hop_without_size_correction_eV": [0.06, 0.21, 0.44, 0.52, 0.46, 0.3, 0.19], "limiting_hop_bows_by_Å": 0.0}}, "structure": {"cell": {"a": 5.974}, "sites": [["Zn", "4e", 0.2406, 0.2406, 0.2406], ["Te", "3c", 0, 0.5, 0.5], ["Se", "1a", 0, 0, 0]], "relaxed_in": "r²SCAN+rVV10", "starting_structure": "an ordered model of a disordered alloy, made by putting other elements into a structure from the Materials Project or the Crystallography Open Database and relaxing it with the learned potential PET-OMat"}, "ground_state": {"method": "r²SCAN+rVV10", "program": "dft", "energy_above_hull_meV_per_atom": 18, "magnetic_order": "none"}, "notes_on_the_results": {"notes": ["The supercell has 64 atoms and repeats every 11.9 Å, with the crystal's lattice held. The interstitial is made by adding Zn²⁺, against a uniform background charge, so no polaron goes with it. The lattice is r²SCAN+rVV10's, and HSE06's own could give another barrier. Nothing is added to HSE06 for the dispersion forces that the ground state's method has. The potential has no notion of charge, so its own energies may be those of another charge.", "As the potential relaxes it in this supercell, without DFT, the interstitial can rest in several forms. Form A is at (0.50, 0.50, 0.50), with 6 Te at 3.01 Å and 4 Zn at 2.79 Å. Form B, which is 0.06 eV higher, is at (0.25, 0.25, 0.75), with 1 Se at 2.53 Å and 3 Te at 2.67 Å. Form C, which is 0.19 eV higher, is at (0.00, 0.00, 0.50), with 2 Se at 3.02 Å, 4 Te at 3.05 Å and 4 Zn at 2.64 Å.", "The limiting hop runs uphill nearly all the way, so the barrier is the interstitial's own energy at its upper end, from which it has next to no barrier against falling back.", "The barrier isn't corrected for the strain between the defect and its periodic copies, which is often worth 0.1 eV. The potential's correction, from a cell of 256 atoms (20.7 Å), wasn't applied, since the potential is too far from HSE06 here.", "Where the potential has the limiting hop's saddle, the moving Zn has 1 Se at 2.52 Å and 2 Te at 2.72 Å (of the other atoms the nearest is Zn, at 2.64 Å). If its nearest Se at the saddle had stayed where it is in the perfect crystal, it would be 2.57 Å away.", "For comparison, r²SCAN+rVV10 by the DFT code puts the limiting saddle 0.49 eV above the same form of the interstitial, in the same supercell, where HSE06 has 0.54.", "On the interstitial and the saddle as r²SCAN+rVV10 had relaxed them, HSE06 found forces of 0.01 and 0.02 eV/Å (rms), so small that the gain from relaxing was only estimated.", "In the supercell the potential has 0.52 eV for the saddle that limits its own easiest path, and on the same structures, with no atom moved, a second potential, PET-OMat, has 0.68 eV.", "The search follows a limited number of forms and hops, and can miss a lower path. Of 4 candidate hops, 3 were followed to a saddle."]}, "run_times": {"this_property": ["HSE06 single point, 6 runs: from 10 s (8 atoms, 32 k-points) to 2.1 min (65 atoms, 1 k-point, charged cell) on 16 vCPUs (AMD EPYC), summing to 9.8 min.", "The learned potential PET-MAD, relaxations and nudged elastic bands for an interstitial's hops (65 atoms, at least 3 paths, minima and saddles relaxed again with 257 atoms): 1.9 min on 16 vCPUs (AMD EPYC).", "The learned potential PET-MAD, finite-difference Hessian to precondition DFT's steps, 5 runs (65 atoms): 69 to 83 s each on 4 vCPUs (AMD EPYC), summing to 6.3 min.", "r²SCAN+rVV10 single point, 17 runs (65 atoms, 1 k-point, charged cell): 26 to 48 s each on 4 vCPUs (AMD EPYC), summing to 12 min.", "Together these used 4.3 vCPU-hours."]}}